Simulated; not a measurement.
{"formula": "Gd3ONS2", "space_group": "C2/m", "property": "Bader charges", "method": {"name": "r²SCAN, with Bader's analysis of the density", "program": "our DFT code", "known_error": "In our tests on over 100 crystals, our DFT code's and VASP's mean charges of an element differed by 0.01 e in the median, and by about 0.3 e at most, in perchlorates, where our DFT code's match a calculation with all the electrons."}, "notes": ["Sites are numbered by element in the order of the structure's list, and are given only where an element's atoms differ by 0.05 e or more.", "A Bader charge is not an oxidation state: in a salt it's usually smaller, and in an alloy it also counts how the atoms share the space.", "Our own script averages the atoms' charges, and gives any maximum of the density on a bond between two like atoms of a non-metal or metalloid to those atoms.", "The remaining notes are on the crystal's structure and ground state.", "The gap in r²SCAN is typically 20 to 30% too narrow, by our tests.", "r²SCAN can choose the wrong magnetic order, or give one to a crystal that really has none."], "caution": "The crystal's structure or ground state is in some doubt; see the notes after the results.", "values": {"mean_charges_e": {"Gd": 1.96, "O": -1.37, "N": -1.74, "S": -1.38}, "charges_of_unlike_sites_e": {"Gd1": 2.0, "Gd2": 1.89, "Gd3": 1.99}, "mean_basin_volumes_Å3": {"Gd": 16.4, "O": 13.9, "N": 17.8, "S": 29.8}}, "structure": {"cell": {"a": 15.258, "b": 3.878, "c": 9.627, "beta": 99.11}, "sites": [["Gd", "4i", 0.0504, 0, 0.2655], ["Gd", "4i", 0.1982, 0, 0.6714], ["Gd", "4i", 0.3878, 0, 0.0533], ["O", "4i", 0.4619, 0, 0.8599], ["N", "4i", 0.097, 0, 0.8068], ["S", "4i", 0.2138, 0, 0.1527], ["S", "4i", 0.3662, 0, 0.5278]], "relaxed_in": "r²SCAN", "starting_structure": "a calculated one, made by putting other elements into a structure from the Materials Project or the Crystallography Open Database and relaxing it with the learned potential PET-OMat"}, "ground_state": {"method": "r²SCAN", "program": "our DFT code", "energy_above_hull_meV_per_atom": 5, "magnetic_order": "antiferromagnetic", "kind_of_order_is_decided_in_this_method": false}, "notes_on_the_results": {"notes": ["The remaining notes are on the crystal's structure and ground state.", "The magnetic order is undecided, since the lowest states are too close to rank with confidence."]}, "run_times": {"this_property": ["Our DFT code, r²SCAN single point with Bader charges (28 atoms, 80 k-points, spin-polarised): 1.8 min on 16 vCPUs (Intel Xeon)."]}}